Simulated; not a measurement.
{"formula": "SrGeO3", "space_group": "Pm-3m", "property": "relaxed structure and ground state", "method": {"name": "MS2", "program": "VASP 6.6.1", "in_general": "The crystal is relaxed with density functional theory in VASP, a plane-wave PAW code, using MS2, a meta-GGA functional, with spin. DFT starts from a learned potential's guess (PET-MAD or PET-OMat) where that lies near the starting structure, and from the starting structure too where the guess goes far. A few collinear magnetic orders are tried wherever a moment survives, and the relaxation keeps the starting symmetry unless such an order lowers it. All this is at 0 K, for perfectly ordered crystals, without zero-point energy, spin–orbit coupling, a Hubbard U or long-range dispersion forces. VASP gives the energies, forces and stresses, and our own optimiser moves the atoms and the cell, with the stress corrected for the finite cutoff. In our tests, runs on one structure settled in states up to 0.17 eV per atom apart, and volumes were up to 8% too small."}, "values": {"volume_Å3_per_atom": 10.95, "density_g_per_cm3": 6.32, "formation_energy_eV_per_atom": -2.311, "band_gap_eV": 0.54, "least_direct_gap_eV": 1.29, "magnetic_order": "none"}, "structure": {"cell": {"a": 3.797}, "sites": [["Sr", "1a", 0, 0, 0], ["Ge", "1b", 0.5, 0.5, 0.5], ["O", "3c", 0, 0.5, 0.5]], "relaxed_in": "MS2", "starting_structure": "a measured one from the Crystallography Open Database", "before_relaxation": {"space_group": "Pm-3m", "cell": {"a": 3.797}, "sites": [["Sr", "1a", 0, 0, 0], ["Ge", "1b", 0.5, 0.5, 0.5], ["O", "3c", 0, 0.5, 0.5]]}}, "measured": ["Measured at 298 K: a = 3.797 Å (Nakatsuka et al., Journal of Mineralogical and Petrological Sciences 113, 280, 2018; COD 1551299). That crystal was made under high pressure. The relaxed volume is the same."], "notes_on_the_results": {"notes": ["Relaxed SrGeO₃: space group Pm-3m, 5 atoms in the primitive cell, 10.95 Å³ per atom, 6.32 g/cm³", "Neighbours: Sr has 12 O at 2.69 Å [SrO₁₂ cuboctahedron]. Ge has 6 O at 1.90 Å [GeO₆ octahedron]. O has 2 Ge at 1.90 Å (180° apart) and 4 Sr at 2.69 Å. The shortest Sr–Ge distance is 3.29 Å, Sr–Sr 3.80 Å and Ge–Ge 3.80 Å.", "Formation energy: −2.311 eV per atom, from fcc Sr (space group Fm-3m), Ge (space group Fd-3m) and O₂ molecules.", "Magnetism: no moments survive from a start with parallel spins.", "Band gap (MS2): 0.54 eV, indirect, from R to Γ. The least direct gap is 1.29 eV, at Γ."]}, "run_times": {"this_calculation": ["The learned potential PET-MAD, first guess at the structure, which DFT may not use (5 atoms): 11 s on 4 vCPUs (Intel Xeon).", "VASP, MS2 single point, 2 runs (5 atoms): 73 s (500 k-points) and 82 s (5×5×5 k-mesh, spin-polarised, light settings) on 4 vCPUs (AMD EPYC).", "The learned potential PET-OMat, finite-difference Hessian to precondition DFT's relaxation (5 atoms): 8 s on 4 vCPUs (AMD EPYC).", "VASP, MS2 relaxation (5 atoms, 256 k-points, 3 steps): 3.2 min on 4 vCPUs (AMD EPYC).", "VASP, MS2 single point with band energies (5 atoms, 500 k-points, bands at 90 k-points): 3.5 min on 4 vCPUs (AMD EPYC).", "Together these used 39 vCPU-minutes."]}}